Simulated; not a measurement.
{"formula": "RbSrRu2O8", "space_group": "C2/m", "property": "magnetic ground state among collinear orders", "method": {"name": "r²SCAN", "program": "dft", "known_error": "On oxides and halides that come out as metals without a U in our tests, it told rightly whether a magnet has a net moment or is an antiferromagnet in 25 of 44, and gave moments to 32 of 38 that have no magnetic order. Its competing phases and elements may have used any of our builds. Put on one zero, their energies agreed within 0.13 meV per atom in nine of ten, but about one magnetic run in fifty ended in another state."}, "notes": ["The moments are spins alone, and a site's is that within a sphere whose radius is about 0.4 of its atom's shortest bond. That holds only a third to three quarters of a 4d or 5d ion's spin.", "A label such as O1 counts that element's sites, in the structure's order.", "The polarisation is averaged over about 0.1 eV.", "Without a U, r²SCAN can turn an insulating oxide or halide with moments into a metal.", "r²SCAN can give a metal moments that are too large, or that the real one lacks, and can choose the wrong order."], "caution": "Some of these results are doubtful; see the notes after them.", "structure": {"cell": {"a": 8.408, "b": 6.072, "c": 8.827, "beta": 94.67}, "sites": [["Rb", "2a", 0, 0, 0], ["Sr", "2c", 0, 0, 0.5], ["Ru", "4i", 0.417, 0, 0.7301], ["O", "4i", 0.2963, 0, 0.5586], ["O", "4i", 0.324, 0, 0.897], ["O", "8j", -0.0303, 0.258, 0.2755]], "relaxed_in": "r²SCAN", "starting_structure": "a calculated one from the Alexandria database"}, "values": {"magnetic_order": "ferromagnetic", "kind_of_order_is_decided_in_this_method": false, "net_moment_μB_per_formula_unit": 3.0, "magnetisation_T": 0.16, "site_moments_μB": {"Ru": 0.58, "O1": 0.12, "O2": 0.15, "O3": 0.13}, "spin_polarisation_at_fermi_level_percent": 100, "whole_band_gap_of_the_insulating_spin_eV": 3.03, "list_of_orders": [{"order": "parallel spins", "energy_meV_per_magnetic_atom": 0}, {"order": "spins opposed in none of the Ru–Ru pairs at 4.40 Å, all at 4.85 Å and none at 5.19 Å", "energy_meV_per_magnetic_atom": 0.8}, {"order": "spins opposed in half of the Ru–Ru pairs at 4.40 Å, half at 4.85 Å and 1/4 at 5.19 Å", "energy_meV_per_magnetic_atom": 8.4}, {"order": "spins opposed in none of the Ru–Ru pairs at 4.40 Å, all at 4.85 Å and half at 5.19 Å", "energy_meV_per_magnetic_atom": 10.7}, {"order": "spins opposed in all of the Ru–Ru pairs at 4.40 Å, none at 4.85 Å and half at 5.19 Å", "energy_meV_per_magnetic_atom": 10.8}]}, "ground_state": {"method": "r²SCAN", "program": "dft", "energy_above_hull_meV_per_atom": 69}, "notes_on_the_results": {"notes": ["By their coarse meshes of k-points, the list's energies can be several meV off.", "The crystal's relaxation moved far from the starting structure.", "The magnetic order is undecided, since the lowest states are too close to rank with confidence. One of them has opposed spins and no net moment, and the values are for another.", "This is the lowest state found from 19 collinear starts. The list's distances and energies, per Ru, are from rougher runs with fewer k-points, on the structure relaxed from parallel spins. With the full k-points, and relaxed only where that promised a gain, the best other state lies 0.8 meV per Ru higher. The list leaves out further states, from +11.3 up.", "The ground state's Fermi level lies about 0.2 eV below a gap of about 0.5 eV, with 1 hole between them for every 12 atoms. It is a half-metal, with its gap in the minority spin.", "The ground state leaves out spin–orbit coupling, which is strong on Ru, and can change or remove the moments, and with them the order and any gap."]}}